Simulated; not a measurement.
{"formula": "TaCoIrZn", "space_group": "F-43m", "property": "Mössbauer parameters", "of": {"nucleus": "193Ir"}, "method": {"name": "r²SCAN", "program": "dft", "known_error": "These runs use the DFT code's usual PAW data, as the ground state did."}, "notes": ["The hyperfine field rests on the calculated magnetic order, leaves out its orbital and dipolar parts, which can be as large, and isn't given as a value. It has hardly been tested at this nucleus, and may be several times off.", "Spin–orbit coupling is left out, which can move the gradients at and beside Ta and Ir. In our tests it moved some heavy elements' by next to nothing, and Bi's in Bi₂Se₃ by over half.", "The gradients are those of the magnetic state, whose order, uneven filling of the orbitals or slight distortion can give a site a gradient or an asymmetry that the structure's symmetry forbids."], "caution": "The crystal's structure or ground state is in some doubt; see the notes after the results.", "structure": {"cell": {"a": 6.087}, "sites": [["Ta", "4a", 0, 0, 0], ["Co", "4c", 0.25, 0.25, 0.25], ["Ir", "4d", 0.75, 0.75, 0.75], ["Zn", "4b", 0.5, 0.5, 0.5]], "relaxed_in": "r²SCAN", "starting_structure": "a calculated one from the Alexandria database"}, "values": {"sites": {"Ir": {"isomer_shift_mm_per_s": 1.2, "quadrupole_splitting_mm_per_s": -0.14, "Vzz_1e21_V_per_m2": -0.89, "asymmetry": 0, "Vzz_axis": "along ⟨100⟩", "contact_hyperfine_field_T": null}}}, "ground_state": {"method": "r²SCAN", "program": "dft", "energy_above_hull_meV_per_atom": 0, "magnetic_order": "antiferromagnetic"}, "notes_on_the_results": {"notes": ["The parameters are for atoms at rest. Velocities are for the γ ray of 73 keV. The splitting has the sign of eQVzz, for the ground level's tabulated quadrupole moment Q of +751 mb (Stone, IAEA, INDC(NDS)-0833, 2021).", "At Ir, a coarser mesh of k-points changes the quadrupole splitting by 0.02 mm/s.", "At Ir the calculation gives a contact hyperfine field of size 26.5 T.", "By Löwdin's projections in the DFT code, Ir's d orbitals hold 8.10 electrons, and dxy + dx²−y² − (dxz + dyz)/2 − dz² is −0.01, with z along the axis of Vzz. These counts move charge from anions to cations, so they compare only between sites with like neighbours, and to about 0.03 electron. A positive imbalance makes Vzz more positive, but uneven p orbitals, which aren't counted, often outweigh it.", "The isomer shift is against Ir metal, from the density at the nucleus by a straight line that is fitted to the measured shifts of 7 sites. So few sites make the known error itself unsure, and five of them are complex ions, which we calculated in salts of our own choice.", "The structure's symmetry would allow no gradient at Ir, but the magnetic order, or a distortion too slight to be shown, breaks that symmetry.", "The remaining notes are on the crystal's structure and ground state.", "The crystal's relaxation moved far from the starting structure.", "The crystal's relaxation began in space group I-4m2 with 4 atoms in the primitive cell, and ended within 0.03 Å of the higher symmetry of space group F-43m.", "Only some starts reach its moments, and DFT often gives such a metal moments that the real one lacks, so this one's may not be real."]}, "run_times": {"this_property": ["r²SCAN single point with electric field gradients (8 atoms, 3,528 k-points, spin-polarised): 60 s on 16 vCPUs (Intel Xeon).", "r²SCAN single point with electric field gradients on a coarser k-mesh as a check (8 atoms, 1,694 k-points, spin-polarised): 3.1 min on 4 vCPUs (Intel Xeon).", "r²SCAN single point (8 atoms, 768 k-points, spin-polarised): 2.3 min on 4 vCPUs (AMD EPYC).", "Together these used 38 vCPU-minutes."]}}